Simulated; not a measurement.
{"material": "amorphous Si oxynitride with 90% N", "nominal_atomic_percent": {"N": 52.17, "O": 5.8, "Si": 42.03}, "how_its_cells_were_made": "The learned potential PET-MAD-S 1.6 cooled 6 melts of about 100 atoms (starting temperature 3800 to 4100 K) at 83 to 91 K/ps, with its pressure corrected to DFT's, to 45% of their starting temperature, and then to 300 K in a few ps. VASP, in r²SCAN+rVV10 without spin, then relaxed each glass's atoms and volume at 0 K. Springs kept the hot anions from pairing. So fast a quench leaves more disorder than a real glass has, and the composition may really crystallise or unmix.", "cell": "Number 1 of 6. One cell's values scatter about the glass's.", "atoms_in_the_cell": {"N": 52, "O": 6, "Si": 42}, "structure": {"method": "A learned potential's quench, last relaxed in r²SCAN+rVV10 by our DFT code.", "cubic_cell_side_angstrom": 10.408, "positions_angstrom": {"N": [[8.24, 2.19, 0.24], [1.3, 1.71, 4.9], [5.97, 6.96, 6.99], [8.71, 6.9, 8.3], [10.0, 1.33, 2.65], [2.08, 3.73, 8.88], [4.82, 3.81, 9.7], [0.7, 2.24, 0.54], [7.3, 10.23, 1.74], [7.71, 9.33, 6.59], [10.26, 7.67, 5.6], [9.96, 9.35, 8.05], [1.81, 9.49, 9.8], [3.72, 1.18, 4.92], [2.23, 0.1, 1.74], [8.87, 9.3, 3.83], [2.33, 2.68, 2.65], [3.11, 3.98, 4.99], [4.99, 9.31, 5.78], [10.0, 4.88, 8.95], [7.31, 3.99, 8.79], [6.77, 0.71, 4.7], [10.07, 3.29, 6.98], [2.4, 10.23, 7.04], [5.3, 1.93, 1.26], [3.16, 1.49, 9.85], [2.12, 9.33, 4.38], [1.54, 5.28, 2.49], [8.7, 2.8, 4.71], [7.34, 7.39, 4.95], [4.68, 9.92, 3.02], [6.07, 6.5, 9.59], [9.44, 4.22, 1.83], [3.1, 5.22, 0.71], [1.51, 5.29, 6.81], [8.51, 6.58, 0.31], [0.24, 4.52, 4.6], [0.72, 1.33, 8.34], [8.35, 1.22, 8.04], [9.1, 6.33, 3.09], [2.72, 7.76, 6.56], [6.73, 4.73, 1.18], [0.76, 7.02, 0.34], [2.39, 8.05, 1.84], [4.63, 8.79, 8.39], [4.75, 9.87, 0.38], [7.27, 9.11, 9.27], [4.54, 4.12, 2.82], [3.53, 6.13, 8.57], [9.6, 0.67, 5.74], [8.16, 5.06, 6.32], [5.94, 1.23, 9.08]], "O": [[2.1, 6.53, 4.5], [10.03, 9.32, 1.3], [6.96, 2.89, 2.98], [5.78, 3.11, 5.2], [0.79, 7.19, 8.24], [5.54, 5.53, 4.91]], "Si": [[10.05, 1.68, 4.4], [9.81, 1.62, 7.26], [1.79, 5.07, 5.16], [6.26, 4.79, 9.93], [1.29, 1.52, 1.95], [4.77, 2.11, 10.03], [4.76, 4.2, 4.51], [6.8, 6.02, 5.79], [3.37, 4.7, 9.54], [3.09, 10.36, 0.19], [8.85, 10.04, 2.24], [7.5, 2.15, 9.2], [2.99, 9.36, 2.83], [0.77, 4.24, 7.91], [8.22, 10.21, 5.2], [5.86, 3.41, 1.95], [5.08, 0.13, 4.59], [7.53, 7.41, 9.57], [9.5, 2.63, 1.12], [8.91, 7.62, 4.27], [1.14, 10.09, 8.32], [6.4, 8.36, 6.1], [10.34, 5.08, 3.01], [5.69, 0.19, 1.7], [8.26, 5.48, 1.63], [9.96, 6.42, 9.72], [2.73, 2.45, 4.3], [5.68, 9.89, 9.34], [8.49, 4.99, 8.05], [2.9, 4.24, 2.16], [1.06, 8.7, 0.79], [3.73, 9.09, 6.97], [9.91, 7.8, 7.3], [1.64, 2.21, 9.51], [1.62, 7.9, 5.21], [8.3, 9.91, 8.1], [7.05, 2.37, 4.48], [2.01, 6.43, 1.33], [4.99, 7.07, 8.39], [9.34, 4.04, 5.6], [2.22, 6.59, 7.61], [2.25, 0.35, 5.41]]}}, "density": {"method": "The volume that VASP's r²SCAN+rVV10 gave after the learned potential's quench.", "known_error": "It was 4% from the measured density (root mean square) in 45 oxide glasses and dense films.", "g_per_cm3": 2.95}, "thermal_conductivity": {"method": "Calculated by the harmonic theory of Allen and Feldman, in r²SCAN+rVV10 without spin, by our plane-wave PAW DFT code. That relaxed the cell's atoms again at its volume, to 0.003 eV/Å, and found its force constants by perturbation theory, at 500 eV and Γ. They were interpolated to 4×4×4 wavevectors, with the long-ranged forces of the Born charges. A mode's diffusivity sums its couplings to the others by the heat flux, and we gave that sum's delta function a Gaussian's standard deviation of 1.9 meV, which is four spacings of the lower half of the modes. The modes have Bose–Einstein statistics, and the structure is frozen at every temperature. Anharmonicity, the long free paths of sound waves, any electrons' heat and a film's interfaces are left out.", "known_error": "It usually reads low, and it failed its check on films. For about 55 bulk oxide glasses at room temperature, it gave a median 0.8 of the measured value, and 0.65 to 1.1 for eight in ten. About a quarter of those were measured as diffusivities, which we multiplied by our own heat capacities. For 19 oxide and nitride films the median was 0.8 too, but that range was 0.5 to 1.6, and it predicted the changes between one laboratory's films no better than assuming none. In–Zn and In–Ga–Zn oxides read 0.45 to 0.75, and no oxide of Hf or Zr could be checked. Other temperatures are nearly unchecked, and the cold values can be much lower still, as Si₃N₄'s was at 100 K.", "cautions": ["Some of these results are doubtful; see the notes after them."], "at_300_k_w_per_m_k": 1.46, "along_x_y_and_z_at_300_k_w_per_m_k": [1.6, 1.47, 1.31], "by_temperature_w_per_m_k": {"100 K": 0.499, "150 K": 0.837, "200 K": 1.1, "250 K": 1.31, "300 K": 1.46, "400 K": 1.67, "500 K": 1.79, "600 K": 1.87}, "notes_on_the_results": {"cautions": ["In this cell, halving or doubling the Gaussian changes the value at 100 K by 17%."]}}, "dielectric_response": {"method": "Perturbation theory in r²SCAN+rVV10 by our DFT code, on a shifted 2×2×2 mesh, with the ions' part from the harmonic modes at Γ. One soft mode can dominate that part in a cell.", "known_error": "These weren't themselves checked against measurements. In 356 oxide cells both constants were a median 2% above those of a method in VASP, whose static constant erred by about 25% against measured oxides. That one was 1.6 to 1.8 times too high for five of nine films with much La or Zr, and only 0.4 to 0.6 of the four highest measured constants, those of Nb₂O₅, SrTa₂O₆, LaLuO₃ and a bismuth borate.", "electronic_dielectric_constant": 3.88, "static_dielectric_constant": 8.3, "mean_born_charges_e": {"N": -2.44, "O": -2.01, "Si": 3.3}}, "run_times": ["r²SCAN+rVV10 relaxation, perturbation theory with a field and Allen–Feldman sums in our DFT code (100 atoms): 377 s on 16 vCPUs (AMD EPYC)."]}